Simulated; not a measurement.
{"formula": "TiCo6Si6", "space_group": "P6/mmm", "property": "electric field gradients and quadrupole couplings", "method": {"name": "r²SCAN", "program": "dft", "known_error": "In our tests on 74 crystals, none a known magnet or with a U, 83 quadrupole couplings lay typically 10% from the measured ones, but small ones can be far off, and in four salts with nearly degenerate d orbitals Fe's Mössbauer splittings were mostly 1.6 to 3 times too large."}, "notes": ["The gradients are for atoms at rest. Vzz is the tensor's principal value of largest size. A coupling is the size of eQVzz/h, for the isotope's tabulated quadrupole moment Q (Stone, IAEA, INDC(NDS)-0833, 2021). A site's number counts its element's sites in the structure's order.", "The gradients are those of the magnetic state, whose order, uneven filling of the orbitals or slight distortion can give a site a gradient or an asymmetry that the structure's symmetry forbids. Where it makes a site's atoms differ, the largest is given. An NQR line leaves out the hyperfine field of that order, which would split it.", "The remaining notes are on the crystal's structure and ground state.", "r²SCAN puts the magnetic metals Cr, Fe and Co too low in energy beside many of their compounds, so one that has been made can seem unstable, most of all where that element is among its competing phases.", "r²SCAN can give a metal moments that are too large, or that the real one lacks, and can choose the wrong order."], "caution": "Some of these results are doubtful; see the notes after them.", "values": {"sites": {"Ti": {"Vzz_1e21_V_per_m2": -4.33, "asymmetry": 0.0, "isotope": "49Ti", "quadrupole_coupling_size_MHz": 25.8, "highest_NQR_line_MHz": 5.54}, "Co": {"Vzz_1e21_V_per_m2": -2.87, "asymmetry": 0.81, "Vzz_axis": "at right angles to c", "isotope": "59Co", "quadrupole_coupling_size_MHz": 29.1, "highest_NQR_line_MHz": 5.8}, "Si1": {"Vzz_1e21_V_per_m2": -4.95, "asymmetry": 0.0}, "Si2": {"Vzz_1e21_V_per_m2": -6.93, "asymmetry": 0.0}, "Si3": {"Vzz_1e21_V_per_m2": -4.59, "asymmetry": 0.0}}}, "structure": {"cell": {"a": 4.814, "c": 7.41}, "sites": [["Ti", "1a", 0, 0, 0], ["Co", "6i", 0.5, 0, 0.2491], ["Si", "2c", "1/3", "2/3", 0], ["Si", "2d", "1/3", "2/3", 0.5], ["Si", "2e", 0, 0, 0.3395]], "relaxed_in": "r²SCAN", "starting_structure": "a guess, made by putting other elements into a known structure and scaling its cell"}, "ground_state": {"method": "r²SCAN", "program": "dft", "energy_above_hull_meV_per_atom": 102, "magnetic_order": "ferromagnetic", "kind_of_order_is_decided_in_this_method": false}, "notes_on_the_results": {"notes": ["By Löwdin's projections, Co's d orbitals hold 8.02 electrons, and dxy + dx²−y² − (dxz + dyz)/2 − dz² is +0.09, with z along the axis of Vzz. These counts move charge from anions to cations, so they compare only between sites with like neighbours, and to about 0.03 electron. A positive imbalance makes Vzz more positive, but uneven p orbitals, which aren't counted, often outweigh it.", "At Ti, Si1, Si2 and Si3, a coarser mesh of k-points may change the gradient by up to a quarter, or by 0.04 × 10²¹ V/m² where it is small.", "Where the asymmetry is near 1, Vzz's sign and axis say little.", "The remaining notes are on the crystal's structure and ground state.", "The magnetic order is undecided, since the lowest states are too close to rank with confidence."]}, "run_times": {"this_property": ["r²SCAN single point with electric field gradients, 2 runs (13 atoms, spin-polarised): 17 s (700 k-points) and 24 s (1,521 k-points) on 16 vCPUs (AMD EPYC).", "r²SCAN single point (13 atoms, 1,152 k-points, spin-polarised): 27 s on 16 vCPUs (AMD EPYC).", "Together these used 18 vCPU-minutes."]}}